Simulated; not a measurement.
{"formula": "SrBi2O6", "space_group": "P-31m", "property": "point defect", "of": {"defect": "Cl on O's site"}, "method": {"name": "r²SCAN supercell at one k-point, searched from several starting structures in PBEsol, relaxed in VASP, given its energies by single points in our DFT code, corrected for its size, and set against HSE06's band edges", "program": "VASP 6.6.1 for the supercells' structures, with our DFT code for their energies, our DFT code for the band edges and the permittivity, and pydefect 0.10.1 for the correction", "known_error": "Twenty donors' levels were 0.15 eV from measured ones on average, but the seven deeper than 0.1 eV were 0.4 off and the worst 1.4; formation energies were 0.5 eV off for Schottky and Frenkel pairs, nearly all in halides, and a like calculation of neutral oxygen vacancies was 0.8 eV off. All those tests but the oxygen vacancies' had VASP's energies for the supercells, and not our DFT code's. The cells weren't relaxed again in our DFT code, which would usually change the energies only slightly."}, "notes": ["Charges from +1 to −1 were calculated, in a supercell of 54 atoms whose images lie 9.6 Å apart. There, at one mean-value k-point, away from Γ, VASP relaxed nine defect structures with PBEsol, and then, with r²SCAN, the best at each charge that the defect held. A relaxation stops, often at its first step in the second functional, once it is predicted to gain under 4 meV more in the first or 8 meV in the second, and that gain is counted. One that runs out of steps may have up to 50 meV left. The size correction (after Kumagai and Oba) uses a static permittivity of 7.7 to 12.4 by axis.", "Only the nearest neighbours are listed, so longer bonds may be left out. In such a compound of Bi, HSE06's gap may be too wide as well as too narrow, and the levels' depths err with it. The edges' error also passes into the formation energies of charged states, and of those with a shallow or localised carrier.", "The remaining notes are on the crystal's structure and ground state.", "The gap in r²SCAN is typically 20 to 30% too narrow, by our tests."], "caution": "Some of these results are doubtful; see the notes after them.", "values": {"host_band_gap_eV": 2.77, "stable_charges": [1, 0], "further_charges_may_be_stable": true, "transition_levels": [{"charges": "+1/0", "above_valence_band_eV": null, "below_conduction_band_eV": null}], "formation_energy_with_fermi_level_at_valence_band_top_eV": {"+1": -0.4, "0": null}, "formation_energy_with_fermi_level_in_mid_gap_eV": 0.99, "growth_for_these_energies": {"chemical_potentials_from_elements_at_0_K_eV": {"Cl": -1.2, "O": 0.0}, "in_equilibrium_with": ["the phases into which the crystal would decompose, in its place", "Cl₂ gas at 1000 K and 1 bar", "solid BiO₂ from the Materials Project", "solid Sr₂Bi₂O₇ (structure by analogy)"]}}, "structure": {"cell": {"a": 5.571, "c": 5.369}, "sites": [["Sr", "1a", 0, 0, 0], ["Bi", "2d", "1/3", "2/3", 0.5], ["O", "6k", 0.3706, 0, 0.2831]], "relaxed_in": "r²SCAN", "starting_structure": "a measured one from the Crystallography Open Database"}, "ground_state": {"method": "r²SCAN", "program": "our DFT code", "energy_above_hull_meV_per_atom": 21, "magnetic_order": "none"}, "notes_on_the_results": {"notes": ["Aligned by the mean electrostatic potential, HSE06's valence-band top lies 0.83 eV below r²SCAN's, and its conduction-band bottom 0.21 eV above r²SCAN's, whose gap is 1.73 eV with the supercell's settings. These values leave out spin–orbit coupling, which widens the ground state's gap by 0.04 eV. Unless it is said below, a deep level stays put while those edges move, so its depth changes by that edge's shift.", "The formation energies and levels are from single points in our DFT code with r²SCAN, at the same k-point, on the structures that VASP relaxed: the perfect cell's and the defect's at charges of +1, 0 and −1. The elements' energies are our DFT code's too, as the chemical potentials are. The structures, the spins, the orbitals that decide which states count, the trapped electron's binding and the band masses are VASP's. So are r²SCAN's own gap and band edges above.", "The level (+1/0) isn't settled: at a charge of 0, the search for a trapped electron found only one that has at most a quarter of its orbital on any one atom, and whose depth this method can't give. Such a carrier can still be a small polaron that one atom shares with its neighbours. By r²SCAN or r²SCAN+rVV10, with the self-interaction taken out, most that we examined had over two thirds of their orbital on seven atoms. It isn't known whether the defect can turn negative.", "At a charge of +1, it has 2 Bi at 2.62 Å, 2 Sr at 2.86 to 3.49 Å and 6 O at 2.89 to 3.19 Å, where O had 2 Bi at 2.11 Å, 1 Sr at 2.56 Å and 5 O at 2.74 to 3.05 Å, and lies 0.6 Å off the site.", "By these energies the crystal can't form from O₂ at 1000 K and 1 bar (−1.10 eV for O), so, of the growths that its competing phases allow, the one that needs the least of that gas is taken, whether or not it is the best. These energies put the crystal 20 meV per atom above its competing phases of other formulas, which is within the functional's error, so it is taken as level with them, which narrows the chemical potentials' range or fixes them.", "At a charge of −1 the extra electrons spread widely from each of the search's usual starting structures that settled in PBEsol, whose conduction band lies too low. So four distorted starting structures were relaxed again at a k-point where that band lies 0.57 eV higher. The lowest structure that kept those electrons localised was relaxed in r²SCAN at the usual k-point, and kept them there too.", "These further numbers aren't settled. A state at a charge of 0 isn't counted, since a carrier might trap itself more deeply. If it is counted, then by r²SCAN's own states, at +1, 0 and −1, (+1/0) lies 0.14 eV inside the conduction band. A carrier in a wide orbital is counted from its band edge there, and moves with it from r²SCAN to HSE06. The energy of an electron in a wide orbital depends on the cell. At its one k-point, the perfect crystal's lowest empty level lies 0.44 eV above the conduction-band bottom. At a charge of 0 the search for a trapped electron found one that is bound by 0.59 eV, but only 24% of it lies on its leading atom. The distortion that traps the electron costs 0.86 eV, so that its light would peak at 1.32 eV.", "These numbers aren't settled, and are only for information. With the Fermi level at the valence-band top, the formation energy came out at 2.32 eV or less at a charge of 0. A bound isn't a run's energy, but that of the next charge with a weakly bound carrier added.", "With the Fermi level at the valence-band top, the formation energy is 5.26 eV at a charge of −1. By these runs that charge is never stable, and in a larger cell the defect may not keep it.", "With the Fermi level less than 0.40 eV above the valence-band top its energy is below zero, so it would form until it had pushed the Fermi level back.", "The remaining notes are on the crystal's structure and ground state.", "Learned potentials relaxed some other structures of this formula and put them higher, and DFT didn't calculate them, so one may still be lower."]}, "run_times": {"this_property": ["Our DFT code, r²SCAN single point, 5 runs: from 3 s (9 atoms, 80 k-points) to 48 s (54 atoms, 1 k-point, spin-polarised) on 4 vCPUs, summing to 2.2 min.", "Our DFT code, HSE06 single point with band energies (9 atoms, 80 k-points, bands at 1 k-point): 21 s on 16 vCPUs (AMD EPYC).", "Our DFT code, r²SCAN single point with band energies (9 atoms, 150 k-points, bands at 4 k-points): 7 s on 4 vCPUs (AMD EPYC).", "Our DFT code, r²SCAN DFPT Γ-point phonons, permittivity and Born charges with their ground state (9 atoms, 5×5×5 k-mesh, further k-points of its own for the field's response): 19 s on 16 vCPUs (AMD EPYC).", "pydefect, finite-size charge corrections, 12 runs: 2 to 3 s each on 4 vCPUs, summing to 29 s.", "Its runs, timed or not, include those on the perfect crystal, and any on an element, but not those behind its hull of competing phases."]}}